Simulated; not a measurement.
{"formula": "Ta2AlC", "space_group": "P6_3/mmc", "property": "the optical frequencies, with the atoms that move in each", "method": {"name": "lattice dynamics at Γ, starting from the crystal as relaxed in HSEsol", "program": "our DFT code", "run_in": "HSEsol", "as_run": ["Our DFT code calculated the vibrations at Γ from displacements in HSEsol, for the relaxed crystal. No second code here has checked a metal's vibrations in a hybrid."], "in_general": "The harmonic frequencies at the zone centre of the primitive cell are calculated in the ground state's own method and magnetic order, for a metal or an insulator. They leave out the longitudinal shift, anharmonicity and the rest of the zone, so they can't show that a crystal is stable. Against 15 or more crystals' measurements, r²SCAN's and HSE06's highest frequency was typically 2 or 3% off, more if soft. Our DFT code gives the force constants, or VASP the forces on displaced atoms, from which our own scripts take them. The scripts impose the crystal's symmetry and the acoustic sum rule, and find the modes."}, "caution": "Some of these results are doubtful; see the notes after them.", "values": {"lowest_optical_vibration_at_Γ_in_cm⁻¹": 67, "highest_vibration_at_Γ_without_the_longitudinal_shift_in_cm⁻¹": 705}, "structure": {"cell": {"a": 3.064, "c": 13.791}, "sites": [["Ta", "4f", "1/3", "2/3", 0.5896], ["Al", "2c", "1/3", "2/3", 0.25], ["C", "2a", 0, 0, 0]], "relaxed_in": "HSEsol", "starting_structure": "a calculated one from the Materials Project"}, "notes_on_the_results": {"notes": ["Our DFT code calculated the vibrations at Γ from displacements in HSEsol, for the relaxed crystal. No second code here has checked a metal's vibrations in a hybrid.", "Optical vibrations at Γ in cm⁻¹, each with the element that has the largest share of its kinetic energy: 67 (×2, 97% Ta), 98 (97% Ta), 122 (×2, 87% Ta), 140 (×2, 100% Ta), 176 (95% Ta), 194 (×2, 93% Al), 195 (×2, 87% Al), 202 (100% Ta), 342 (95% Al), 361 (93% Al), 677 (97% C), 678 (97% C), 704 (×2, 97% C), 705 (×2, 97% C).", "Each element's frequency in cm⁻¹, if one of its atoms moved in every primitive cell, all in step, with the other atoms held, as a root mean square over sites and directions: Ta 150, Al 250 and C 685. That leaves out the forces between an atom and its own copies, the nearest 3.1 Å away, so an atom that moved alone could be far faster. The root mean square of all the frequencies at Γ, with the three acoustic ones as zero, is 380 cm⁻¹."]}, "run_times": {"this_calculation": ["Our DFT code, HSEsol finite-difference Γ-point phonons with their ground state (8 atoms, 1,024 k-points): 32 min on 32 vCPUs (Intel Xeon).", "Our DFT code, r²SCAN single point with band energies (8 atoms, 507 k-points, bands at 164 k-points): 9 s on 4 vCPUs (AMD EPYC).", "Together these used 17 vCPU-hours."]}}